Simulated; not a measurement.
{"formula": "PdAu8In2", "space_group": "C2/m", "property": "Mössbauer parameters", "of": {"nucleus": "197Au"}, "method": {"name": "r²SCAN", "program": "dft", "known_error": "Those of linear gold(I) were 11 to 38% too small, and those of square-planar gold(III) up to 1.9 mm/s off, most of all where the measured one is near zero."}, "notes": ["Spin–orbit coupling is left out, which can move the gradients at and beside Au and In. In our tests it moved some heavy elements' by next to nothing, and Bi's in Bi₂Se₃ by over half.", "Where the asymmetry is near 1, the signs and Vzz's axis say little."], "caution": "Some of these results are doubtful; see the notes after them.", "values": {"sites": {"Au1": {"isomer_shift_mm_per_s": null, "quadrupole_splitting_mm_per_s": -0.8, "Vzz_1e21_V_per_m2": -6.77, "asymmetry": 0.86, "Vzz_axis": "towards a neighbouring Au"}, "Au2": {"isomer_shift_mm_per_s": null, "quadrupole_splitting_mm_per_s": -0.35, "Vzz_1e21_V_per_m2": -3.3, "asymmetry": 0.24, "Vzz_axis": "at 66° to its shortest bond (to In)"}, "Au3": {"isomer_shift_mm_per_s": null, "quadrupole_splitting_mm_per_s": 0.43, "Vzz_1e21_V_per_m2": 3.91, "asymmetry": 0.41, "Vzz_axis": "at 57° to its shortest bond (to Au)"}, "Au4": {"isomer_shift_mm_per_s": null, "quadrupole_splitting_mm_per_s": -0.52, "Vzz_1e21_V_per_m2": -4.45, "asymmetry": 0.76, "Vzz_axis": "along b"}}}, "structure": {"cell": {"a": 15.021, "b": 4.171, "c": 6.64, "beta": 107.86}, "sites": [["Pd", "2a", 0, 0, 0], ["Au", "4i", 0.0911, 0, 0.4491], ["Au", "4i", 0.173, 0, 0.91], ["Au", "4i", 0.3601, 0, 0.8074], ["Au", "4i", 0.4603, 0, 0.2645], ["In", "4i", 0.2799, 0, 0.3426]], "relaxed_in": "r²SCAN", "starting_structure": "a calculated one from the Alexandria database"}, "ground_state": {"method": "r²SCAN", "program": "dft", "energy_above_hull_meV_per_atom": 53, "magnetic_order": "none"}, "notes_on_the_results": {"notes": ["The parameters are for atoms at rest. Velocities are for the γ ray of 77.3 keV. The splitting has the sign of eQVzz, for the ground level's tabulated quadrupole moment Q of +547 mb (Stone, IAEA, INDC(NDS)-0833, 2021). A site's number counts its element's sites in the structure's order.", "At Au1 the isomer shift comes out as +0.06 mm/s.", "At Au2 the isomer shift comes out as +0.21 mm/s.", "At Au2, a coarser mesh of k-points changes the quadrupole splitting by 0.04 mm/s.", "At Au3 the isomer shift comes out as +0.19 mm/s.", "At Au4 the isomer shift comes out as −0.24 mm/s.", "By Löwdin's projections in the DFT code, Au1's d orbitals hold 9.73 electrons, and dxy + dx²−y² − (dxz + dyz)/2 − dz² is −0.01, with z along the axis of Vzz; Au3's d orbitals hold 9.72 electrons, and dxy + dx²−y² − (dxz + dyz)/2 − dz² is +0.01, with z along the axis of Vzz; Au4's d orbitals hold 9.76 electrons, and dxy + dx²−y² − (dxz + dyz)/2 − dz² is 0.00, with z along the axis of Vzz. These counts move charge from anions to cations, so they compare only between sites with like neighbours, and to about 0.03 electron. A positive imbalance makes Vzz more positive, but uneven p orbitals, which aren't counted, often outweigh it.", "The isomer shift is against a source in Pt, from the density at the nucleus by a straight line that is fitted to the measured shifts of 12 sites. It misses those by nearly a fifth of their range, so the shift isn't given as a value."]}, "run_times": {"this_property": ["r²SCAN single point with electric field gradients (11 atoms, 1,024 k-points): 70 s on 16 vCPUs (Intel Xeon).", "r²SCAN single point with electric field gradients on a coarser k-mesh as a check (11 atoms, 450 k-points): 1.8 min on 4 vCPUs (Intel Xeon).", "r²SCAN single point (11 atoms, 450 k-points): 25 s on 16 vCPUs (AMD EPYC).", "Together these used 32 vCPU-minutes."]}}